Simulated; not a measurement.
{"formula": "Mn2AuN", "space_group": "P2_1/m", "property": "Mössbauer parameters", "of": {"nucleus": "197Au"}, "method": {"name": "r²SCAN", "program": "dft", "known_error": "Those of linear gold(I) were 11 to 38% too small, and those of square-planar gold(III) up to 1.9 mm/s off, most of all where the measured one is near zero. These runs use the DFT code's usual PAW data, as the ground state did."}, "notes": ["The hyperfine field rests on the calculated magnetic order, leaves out its orbital and dipolar parts, which can be as large, and isn't given as a value. It has hardly been tested at this nucleus, and may be several times off.", "Spin–orbit coupling is left out, which can move the gradients at and beside Au. In our tests it moved some heavy elements' by next to nothing, and Bi's in Bi₂Se₃ by over half.", "The gradients are those of the magnetic state, whose order, uneven filling of the orbitals or slight distortion can give a site a gradient or an asymmetry that the structure's symmetry forbids.", "The remaining notes are on the crystal's structure and ground state.", "r²SCAN can give a metal moments that are too large, or that the real one lacks, and can choose the wrong order.", "r²SCAN's large moments on Mn made several metals' volumes over 5% too large in our tests."], "structure": {"cell": {"a": 2.983, "b": 4.099, "c": 8.53, "beta": 93.53}, "sites": [["Mn", "2e", 0.2294, 0.25, 0.2403], ["Mn", "2e", 0.2434, 0.25, 0.5794], ["Au", "2e", 0.2437, 0.25, 0.9063], ["N", "2e", 0.7362, 0.25, 0.408]], "relaxed_in": "r²SCAN", "starting_structure": "a calculated one from the Alexandria database"}, "values": {"sites": {"Au": {"isomer_shift_mm_per_s": null, "quadrupole_splitting_mm_per_s": 0.74, "Vzz_1e21_V_per_m2": 6.78, "asymmetry": 0.44, "Vzz_axis": "along b", "contact_hyperfine_field_T": null}}}, "ground_state": {"method": "r²SCAN", "program": "dft", "energy_above_hull_meV_per_atom": 28, "magnetic_order": "antiferromagnetic"}, "notes_on_the_results": {"notes": ["The parameters are for atoms at rest. Velocities are for the γ ray of 77.3 keV. The splitting has the sign of eQVzz, for the ground level's tabulated quadrupole moment Q of +547 mb (Stone, IAEA, INDC(NDS)-0833, 2021).", "At Au the isomer shift comes out as +2.40 mm/s.", "At Au the calculation gives a contact hyperfine field of size 75.3 T.", "By Löwdin's projections in the DFT code, Au's d orbitals hold 9.73 electrons, and dxy + dx²−y² − (dxz + dyz)/2 − dz² is 0.00, with z along the axis of Vzz. These counts move charge from anions to cations, so they compare only between sites with like neighbours, and to about 0.03 electron. A positive imbalance makes Vzz more positive, but uneven p orbitals, which aren't counted, often outweigh it.", "The isomer shift is against a source in Pt, from the density at the nucleus by a straight line that is fitted to the measured shifts of 12 sites. It misses those by nearly a fifth of their range, so the shift isn't given as a value.", "The remaining notes are on the crystal's structure and ground state.", "The crystal's relaxation began in space group Pmmn with 8 atoms in the primitive cell, and didn't keep that symmetry."]}, "run_times": {"this_property": ["r²SCAN single point with electric field gradients (16 atoms, 880 k-points, spin-polarised): 2.7 min on 16 vCPUs (Intel Xeon).", "r²SCAN single point with electric field gradients on a coarser k-mesh as a check (16 atoms, 420 k-points, spin-polarised): 87 s on 16 vCPUs (Intel Xeon).", "r²SCAN single point (16 atoms, 420 k-points, spin-polarised): 62 s on 16 vCPUs (AMD EPYC).", "Together these used 82 vCPU-minutes."]}}